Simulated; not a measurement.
{"formula": "V2Ru5AlB2", "space_group": "P4/mbm", "property": "magnetic ground state among collinear orders", "method": {"name": "r²SCAN", "program": "dft", "known_error": "On metals of V to Ni other than oxides and halides in our tests, it told rightly whether a magnet has a net moment or is an antiferromagnet in 82 of 96, made strong magnets' net moments 14% too large on average, and gave moments to 13 of 22 that have no magnetic order. Its competing phases and elements may have used any of our builds. Put on one zero, their energies agreed within 0.13 meV per atom in nine of ten, but about one magnetic run in fifty ended in another state."}, "notes": ["The moments are spins alone, and a site's is that within a sphere whose radius is about 0.4 of its atom's shortest bond.", "A label such as Ru2 counts that element's sites, in the structure's order.", "Plain r²SCAN's moments in the antiferromagnetic metals that we tested were about right where the measured ones are large, but 1 to 2 μB too high where those are about 2 μB or less. Plain r²SCAN also gives moments, small or large, to many metals that have no magnetic order."], "caution": "Some of these results are doubtful; see the notes after them.", "values": {"magnetic_order": "antiferromagnetic", "kind_of_order_is_decided_in_this_method": false, "net_moment_μB_per_formula_unit": 0.0, "site_moments_μB": {"V": [0.57, -0.57], "Ru2": [0.08, -0.08, 0.02, -0.02]}, "list_of_orders": [{"order": "the ground state's order (spins opposed in all of the V–V pairs at 4.55 Å, half at 4.74 Å and all at 6.70 Å)", "energy_meV_per_magnetic_atom": -6.1}, {"order": "spins opposed in all of the V–V pairs at 4.55 Å, half at 4.74 Å and none at 6.70 Å", "energy_meV_per_magnetic_atom": -2.8}, {"order": "spins opposed in half of the V–V pairs at 4.55 Å, half at 4.74 Å and half at 6.70 Å", "energy_meV_per_magnetic_atom": -2.8}, {"order": "parallel spins", "energy_meV_per_magnetic_atom": 0}]}, "structure": {"cell": {"a": 9.094, "c": 2.912}, "sites": [["V", "4g", 0.1764, 0.6764, 0], ["Ru", "2c", 0, 0.5, 0.5], ["Ru", "8j", 0.0726, 0.2127, 0.5], ["Al", "2a", 0, 0, 0], ["B", "4g", 0.374, 0.874, 0]], "relaxed_in": "r²SCAN", "starting_structure": "a calculated one from the Alexandria database"}, "ground_state": {"method": "r²SCAN", "program": "dft", "energy_above_hull_meV_per_atom": 75}, "notes_on_the_results": {"notes": ["By their coarse meshes of k-points, the list's energies can be several meV off.", "The magnetic order is undecided, since the lowest states are too close to rank with confidence. One of them has a net moment of 0.3 μB per formula unit, and the values are for another. Spins are parallel out to 2.91 Å, and opposed in all of the V–V pairs at 4.54 Å and in half at 4.74 Å. The spins form alternating (100) layers, 1.3 to 3.2 Å apart.", "This is the lowest state found from 12 collinear starts. The list's distances and energies, per V, are from rougher runs with fewer k-points, on the structure relaxed from parallel spins. With the two compared states relaxed and with the full k-points, this state lies 6.2 meV per V below parallel spins. The list leaves out further states, from +0.4 up."]}}